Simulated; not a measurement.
{"material": "amorphous SiO₂/largely crystalline HfO₂ with an oxide layer of 50% Rb and 50% Ta", "family": "dipole layers between amorphous silica and largely crystalline hafnia", "design": {"dopant": "Rb", "codopant": "Ta", "share": 50}, "added_cations_1e14_per_cm2": {"Rb": 3.63, "Ta": 3.63}, "method": "Learned potentials made this structure. NEP89 quenched the two films, and PET-MAD relaxed them, and then, with every mass set to 25 u, melted the middle of the stack at 5000 K, held it at 3200 K for 4.5 ps, cooled it to 1400 K in 9 ps and then to 100 K, and relaxed it. r²SCAN at 500 eV (PAW, Γ point, dipole correction) then relaxed it for up to 12 steps, towards 0.12 eV/Å. Atoms tagged 0 stayed where the potentials put them, and those tagged 2 moved as one body. The undoped stacks' and crystalline oxides' values were calculated beforehand in the DFT code, with the same PAW files. A threshold shift is the vacuum step of a blank, which is the same stack with a layer of HfO₂, less this stack's.", "check_against_measurements": "This method missed its check: for six elements, differences between mean shifts were 0.32 V off, where 0.25 was allowed and predicting no change gives 0.44. That supports a large change's direction, and not its size. The other quantities are unchecked. No measured shift was compared for Rb.", "limits": "There is no silicon channel, gate metal or fixed charge, and the layer was put at the interface by hand. The potentials have no explicit long-range electrostatics. PET-MAD's energies favour large dipoles more than r²SCAN's do, so it probably exaggerates differences between layers. The slab's free faces can set its gap. The melt's height is fixed by an assumed volume for each oxide, which the added thickness mostly repeats.", "note": "This is one small glass. Its step scatters from glass to glass by 0.6 to 1.2 V, depending on the layer, so only the mean of many is a prediction. A state's shares are as the DFT code divides it among the atoms, and another division would give other shares.", "zero_of_the_shifts": "The blank only adds HfO₂ to HfO₂, which should shift nothing, yet its vacuum step lies 0.26 ± 0.05 V from that of the stack with no layer, for an unknown cause. So the zero of these shifts is unsure by about that much, and those from the blank were mostly more negative than the measured ones.", "threshold_shift_of_all_cells_V": {"mean": -1.18, "standard_error": 0.084, "cells": 128, "mean_from_the_stack_with_no_layer": -0.916}, "r2SCAN": {"vacuum_step_hafnia_less_silica_eV": 0.683, "slab_gap_eV": 3.549, "highest_filled_state_shares": {"Si": 0.0, "O": 0.95, "Hf": 0.05, "Rb": 0.0, "Ta": 0.0}, "lowest_empty_state_shares": {"Si": 0.23, "O": 0.71, "Hf": 0.0, "Rb": 0.04, "Ta": 0.01}, "threshold_shift_V": -2.775, "largest_force_left_eV_per_angstrom": 0.073, "dopants": {"Rb": {"effective_coordination_number": 5.52, "oxygen_bond_angstrom": 2.888, "share_of_its_oxygens_on_Si": 0.62, "share_of_its_oxygens_on_Hf": 0.29}, "Ta": {"effective_coordination_number": 4.68, "oxygen_bond_angstrom": 1.922, "share_of_its_oxygens_on_Si": 0.12, "share_of_its_oxygens_on_Hf": 0.56}}, "Si_O_Si_bridges": 46, "oxygens_on_one_Si": 4, "O_O_bonds": 0}, "structure_from_the_learned_potentials": {"cell_angstrom": [10.5, 10.5, 30.0], "elements": "Si O Si Si Si O O O O Si O O Si O O O O O Si O O Si O O Si Si O Si O Si O O O O Si O O Si O Si O O O Si Si O Si Si Si O Si O O O Si O O O O O O O O Si O O O O O Si O O O Hf Hf Hf Hf Hf Hf O Hf O Hf O O O O O Hf Hf O O O O Hf O O O Hf O O O O O Hf O O O O Hf Hf Hf Hf O O O O O O O O Hf O Hf O O O Hf O O O O Hf O O O O Hf O Hf O O Hf O Rb O O Ta O Ta O O O Ta O Rb O O Rb Rb Ta O O O", "tags": "11110110001110111110001100100110001001000111100100111100011001000011011112122121111121212221122221111212121121221211221111211221112211222222122211111111111111111111", "positions_angstrom": [[8.836, 8.858, 12.023], [8.502, 10.408, 12.107], [6.131, 7.648, 11.952], [2.178, 7.035, 9.652], [8.864, 7.868, 6.612], [10.152, 1.995, 12.489], [1.209, 5.78, 9.997], [5.533, 2.681, 6.949], [7.373, 4.471, 6.309], [2.384, 2.802, 9.165], [2.332, 9.529, 12.823], [9.501, 4.295, 10.572], [4.916, 4.961, 12.032], [10.433, 10.126, 8.84], [3.854, 9.887, 10.516], [8.923, 1.364, 10.04], [8.946, 8.236, 10.521], [3.27, 1.75, 9.975], [7.818, 7.49, 9.632], [9.747, 3.645, 5.66], [7.304, 3.575, 8.754], [9.928, 2.061, 6.041], [5.986, 6.105, 12.497], [10.224, 8.495, 12.733], [4.35, 5.27, 9.069], [6.373, 3.944, 7.46], [2.403, 7.808, 11.04], [0.784, 9.171, 7.828], [3.167, 4.187, 8.95], [2.051, 5.616, 13.379], [0.911, 4.85, 12.42], [6.188, 0.344, 5.931], [8.029, 0.079, 7.776], [1.421, 7.861, 8.514], [0.599, 4.53, 10.83], [2.064, 2.247, 7.702], [4.922, 0.519, 8.283], [6.027, 2.025, 12.198], [10.311, 8.581, 6.691], [8.949, 4.845, 6.442], [3.718, 6.763, 9.149], [1.685, 7.157, 13.676], [7.511, 8.119, 12.701], [8.514, 4.561, 9.296], [4.493, 0.706, 9.839], [1.906, 10.106, 7.145], [2.13, 1.106, 6.568], [8.93, 1.442, 11.689], [5.07, 1.144, 6.783], [5.334, 5.141, 7.801], [3.362, 8.918, 11.706], [4.739, 8.359, 12.38], [5.651, 1.319, 10.773], [7.776, 5.895, 9.809], [7.746, 10.481, 6.17], [3.649, 1.097, 5.985], [9.071, 6.394, 5.937], [5.098, 4.955, 10.439], [5.289, 3.471, 12.482], [9.815, 1.931, 7.67], [0.899, 1.515, 5.57], [5.532, 1.108, 13.419], [9.45, 4.824, 7.999], [9.256, 0.728, 8.608], [8.181, 7.773, 8.097], [7.981, 8.925, 5.73], [3.444, 5.381, 12.547], [7.599, 2.344, 12.097], [8.751, 1.072, 5.453], [1.103, 8.684, 13.592], [6.388, 7.895, 10.348], [1.229, 3.159, 10.236], [1.981, 0.29, 17.329], [7.11, 9.064, 24.118], [5.604, 7.539, 19.133], [8.86, 6.48, 23.019], [5.357, 1.229, 23.016], [8.955, 2.151, 19.202], [5.358, 6.478, 23.02], [1.646, 6.024, 20.774], [7.103, 5.042, 20.401], [7.146, 8.77, 18.818], [1.808, 1.83, 18.7], [3.577, 8.13, 19.206], [1.857, 10.359, 24.487], [0.407, 3.127, 19.429], [0.113, 5.072, 22.54], [8.831, 6.218, 20.864], [0.109, 9.067, 24.119], [1.858, 6.479, 23.023], [0.105, 10.321, 22.534], [1.908, 0.859, 20.603], [1.827, 8.805, 20.829], [3.606, 10.316, 22.532], [0.109, 3.815, 24.12], [7.11, 2.342, 22.728], [1.856, 2.665, 24.544], [5.472, 8.964, 20.69], [8.9, 7.591, 18.861], [3.556, 2.724, 19.167], [8.676, 3.688, 20.472], [8.86, 7.916, 24.546], [4.179, 0.134, 18.753], [5.358, 10.357, 24.489], [7.216, 10.071, 20.428], [0.11, 7.597, 22.728], [10.326, 0.642, 18.628], [1.857, 3.071, 17.053], [8.856, 10.358, 24.493], [3.584, 9.769, 20.551], [8.86, 1.229, 23.018], [3.609, 9.065, 24.117], [0.183, 9.987, 20.461], [1.858, 7.919, 24.547], [5.521, 6.24, 20.783], [2.562, 5.66, 17.807], [7.11, 10.315, 22.533], [3.608, 7.591, 22.731], [7.248, 6.205, 18.728], [8.932, 8.905, 20.504], [3.685, 2.687, 15.128], [0.48, 9.397, 16.978], [0.108, 2.349, 22.726], [1.795, 7.11, 19.105], [6.2, 3.635, 19.185], [7.11, 7.592, 22.729], [8.856, 5.107, 24.49], [3.689, 9.342, 17.218], [8.964, 0.924, 20.925], [10.399, 6.078, 18.783], [5.359, 2.665, 24.543], [3.605, 5.064, 22.537], [10.446, 4.89, 20.401], [7.558, 5.306, 15.908], [7.106, 5.066, 22.535], [3.608, 2.342, 22.729], [5.356, 5.106, 24.493], [3.607, 3.814, 24.12], [8.86, 2.666, 24.546], [1.856, 1.231, 23.015], [5.324, 1.093, 20.878], [5.359, 7.916, 24.543], [7.109, 3.813, 24.118], [1.858, 5.108, 24.499], [10.117, 2.4, 15.378], [8.359, 3.094, 17.52], [0.356, 8.583, 18.92], [5.116, 1.613, 15.307], [6.716, 2.836, 15.183], [5.259, 1.962, 19.121], [2.163, 4.939, 14.834], [9.24, 8.385, 17.038], [4.878, 4.531, 16.751], [3.0, 4.419, 16.527], [7.178, 1.056, 19.069], [7.034, 8.075, 15.535], [0.717, 9.457, 14.93], [5.511, 1.932, 17.191], [8.384, 4.765, 13.345], [2.31, 1.887, 12.787], [6.796, 3.948, 16.752], [4.532, 10.353, 15.69], [5.049, 7.922, 17.219], [2.021, 8.166, 17.028]]}, "structure_after_r2SCAN": {"cell_angstrom": [10.5, 10.5, 30.0], "elements": "Si O Si Si Si O O O O Si O O Si O O O O O Si O O Si O O Si Si O Si O Si O O O O Si O O Si O Si O O O Si Si O Si Si Si O Si O O O Si O O O O O O O O Si O O O O O Si O O O Hf Hf Hf Hf Hf Hf O Hf O Hf O O O O O Hf Hf O O O O Hf O O O Hf O O O O O Hf O O O O Hf Hf Hf Hf O O O O O O O O Hf O Hf O O O Hf O O O O Hf O O O O Hf O Hf O O Hf O Rb O O Ta O Ta O O O Ta O Rb O O Rb Rb Ta O O O", "tags": "11110110001110111110001100100110001001000111100100111100011001000011011112122121111121212221122221111212121121221211221111211221112211222222122211111111111111111111", "positions_angstrom": [[8.955, 8.724, 12.03], [8.757, 10.294, 12.126], [6.196, 7.584, 11.958], [2.177, 7.031, 9.656], [8.864, 7.868, 6.612], [10.212, 2.005, 12.425], [1.209, 5.776, 10.0], [5.533, 2.681, 6.949], [7.373, 4.471, 6.309], [2.384, 2.802, 9.165], [2.38, 9.39, 12.895], [9.502, 4.301, 10.574], [5.012, 4.874, 12.013], [10.433, 10.126, 8.84], [3.911, 9.91, 10.6], [8.906, 1.329, 10.042], [9.01, 8.159, 10.504], [3.26, 1.732, 9.963], [7.841, 7.468, 9.632], [9.747, 3.645, 5.66], [7.304, 3.575, 8.754], [9.928, 2.061, 6.041], [6.086, 6.023, 12.467], [10.33, 8.233, 12.692], [4.35, 5.27, 9.069], [6.373, 3.944, 7.46], [2.427, 7.82, 11.021], [0.784, 9.171, 7.828], [3.167, 4.187, 8.95], [2.16, 5.411, 13.391], [0.984, 4.754, 12.399], [6.188, 0.344, 5.931], [8.029, 0.079, 7.776], [1.421, 7.861, 8.514], [0.608, 4.51, 10.824], [2.064, 2.247, 7.702], [4.922, 0.519, 8.283], [6.051, 1.905, 12.164], [10.311, 8.581, 6.691], [8.949, 4.845, 6.442], [3.718, 6.763, 9.149], [1.808, 6.948, 13.724], [7.578, 8.073, 12.691], [8.519, 4.551, 9.299], [4.505, 0.709, 9.843], [1.906, 10.106, 7.145], [2.13, 1.106, 6.568], [8.997, 1.354, 11.694], [5.07, 1.144, 6.783], [5.334, 5.141, 7.801], [3.418, 8.872, 11.742], [4.78, 8.245, 12.371], [5.71, 1.385, 10.649], [7.762, 5.878, 9.78], [7.746, 10.481, 6.17], [3.649, 1.097, 5.985], [9.071, 6.394, 5.937], [5.13, 4.905, 10.412], [5.392, 3.385, 12.478], [9.815, 1.931, 7.67], [0.899, 1.515, 5.57], [5.447, 0.835, 13.186], [9.45, 4.824, 7.999], [9.256, 0.728, 8.608], [8.181, 7.773, 8.097], [7.981, 8.925, 5.73], [3.528, 5.276, 12.5], [7.635, 2.15, 12.152], [8.751, 1.072, 5.453], [1.177, 8.454, 13.606], [6.429, 7.889, 10.357], [1.196, 3.145, 10.182], [2.232, -0.359, 17.283], [7.293, 8.286, 23.998], [5.762, 6.817, 19.003], [9.043, 5.702, 22.899], [5.541, 0.45, 22.897], [9.125, 1.411, 19.084], [5.541, 5.699, 22.9], [1.826, 5.269, 20.651], [7.272, 4.313, 20.272], [7.32, 8.035, 18.696], [2.013, 1.176, 18.605], [3.735, 7.454, 19.045], [2.04, 9.58, 24.368], [0.563, 2.381, 19.351], [0.296, 4.293, 22.42], [8.999, 5.462, 20.74], [0.292, 8.288, 23.999], [2.041, 5.7, 22.904], [0.289, 9.542, 22.415], [2.094, 0.106, 20.457], [2.013, 8.055, 20.735], [3.79, 9.537, 22.413], [0.292, 3.036, 24.001], [7.293, 1.563, 22.609], [2.04, 1.886, 24.424], [5.641, 8.217, 20.567], [9.081, 6.858, 18.746], [3.759, 2.002, 19.112], [8.826, 2.948, 20.321], [9.043, 7.137, 24.426], [4.461, -0.597, 18.62], [5.541, 9.578, 24.37], [7.39, 9.315, 20.309], [0.293, 6.818, 22.609], [10.504, -0.09, 18.47], [2.001, 2.493, 16.994], [9.04, 9.579, 24.374], [3.758, 9.041, 20.425], [9.043, 0.45, 22.899], [3.792, 8.286, 23.997], [0.367, 9.251, 20.361], [2.042, 7.14, 24.428], [5.685, 5.491, 20.636], [2.78, 5.05, 17.702], [7.294, 9.536, 22.413], [3.791, 6.812, 22.612], [7.428, 5.485, 18.614], [9.112, 8.157, 20.387], [3.726, 2.086, 15.071], [0.629, 8.802, 16.966], [0.292, 1.57, 22.606], [1.965, 6.408, 19.043], [6.4, 2.914, 18.96], [7.293, 6.813, 22.61], [9.039, 4.328, 24.371], [3.871, 8.661, 17.059], [9.155, 0.168, 20.786], [10.588, 5.349, 18.674], [5.542, 1.886, 24.423], [3.788, 4.285, 22.417], [10.608, 4.155, 20.293], [7.683, 4.583, 15.923], [7.29, 4.287, 22.415], [3.791, 1.563, 22.61], [5.54, 4.328, 24.373], [3.791, 3.035, 24.001], [9.044, 1.887, 24.426], [2.039, 0.452, 22.895], [5.518, 0.355, 20.759], [5.542, 7.137, 24.424], [7.292, 3.034, 23.999], [2.042, 4.329, 24.38], [10.256, 1.624, 15.306], [8.535, 2.293, 17.363], [0.54, 7.866, 18.83], [5.17, 1.004, 15.178], [6.801, 2.149, 15.083], [5.444, 1.194, 19.002], [2.333, 4.545, 14.732], [9.442, 7.686, 16.942], [5.013, 3.846, 16.647], [3.149, 3.82, 16.404], [7.351, 0.315, 18.949], [7.249, 7.358, 15.49], [0.699, 9.192, 14.928], [5.63, 1.23, 17.053], [8.581, 4.431, 13.443], [2.354, 1.815, 12.736], [6.934, 3.186, 16.723], [4.679, 9.699, 15.477], [5.227, 7.237, 17.074], [2.172, 7.573, 16.831]]}, "run_times": ["melt and quench of 2 cells with the learned potential PET-MAD, 64 runs (164 atoms): 2,657 to 6,683 s each on 4 vCPUs (AMD EPYC, Intel Xeon).", "r²SCAN relaxation, 128 runs (164 atoms): 102 to 1,099 s each on 16 vCPUs (AMD EPYC, Intel Xeon).", "HSE06 single point, 4 runs (164 atoms): 450 to 1,037 s each on 16 vCPUs (AMD EPYC, Intel Xeon)."]}